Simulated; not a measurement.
{"formula": "MnIn(BF4)2", "space_group": "P-3m1", "property": "Bader charges", "method": {"name": "r²SCAN+U (U = 1.7 eV on Mn), with Bader's analysis of the density", "program": "our DFT code", "known_error": "In our tests on over 100 crystals, our DFT code's and VASP's mean charges of an element differed by 0.01 e in the median, and by about 0.3 e at most, in perchlorates, where our DFT code's match a calculation with all the electrons."}, "notes": ["A Bader charge is not an oxidation state: in a salt it's usually smaller, and in an alloy it also counts how the atoms share the space.", "Our own script averages the atoms' charges, and gives any maximum of the density on a bond between two like atoms of a non-metal or metalloid to those atoms.", "The remaining notes are on the crystal's structure and ground state.", "In our tests on five chlorides and bromides, the gap in r²SCAN with a U was up to 1.5 eV too narrow. We have tested no fluoride, whose gap may be several eV too narrow.", "r²SCAN+U can choose the wrong magnetic order, or give one to a crystal that really has none."], "structure": {"cell": {"a": 5.949, "c": 6.267}, "sites": [["Mn", "1a", 0, 0, 0], ["In", "1b", 0, 0, 0.5], ["B", "2d", "1/3", "2/3", 0.206], ["F", "2d", "1/3", "2/3", 0.426], ["F", "6i", 0.2053, 0.7947, 0.1276]], "relaxed_in": "r²SCAN+U (U = 1.7 eV on Mn)", "starting_structure": "a calculated one from the Alexandria database"}, "values": {"mean_charges_e": {"Mn": 1.41, "In": 0.5, "B": 2.52, "F": -0.87}, "mean_basin_volumes_Å3": {"Mn": 12.7, "In": 36.6, "B": 1.0, "F": 15.5}}, "ground_state": {"method": "r²SCAN+U", "program": "our DFT code", "energy_above_hull_meV_per_atom": 179, "magnetic_order": "antiferromagnetic"}, "notes_on_the_results": {"notes": ["The basins leave out 9% of the cell, where the density is under 0.001 electrons per bohr³."]}, "run_times": {"this_property": ["Our DFT code, r²SCAN+U single point with Bader charges (24 atoms, 288 k-points, spin-polarised): 1.7 min on 16 vCPUs (AMD EPYC)."]}}